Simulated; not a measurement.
{"formula": "ZrNbNi2Ge4", "space_group": "P4mm", "property": "orbital make-up of the electronic states", "method": {"name": "r²SCAN, with Löwdin's projections of the states", "program": "our DFT code", "known_error": "In our tests on 61 crystals, our DFT code and VASP agreed within 0.05 eV on a centre and 1 point on a share nine times in ten, but another choice of orbitals often changes a share by 10 to 60% of itself, and typically moves a centre by 0.1 eV, or by 0.3 for an early metal's d and 0.7 for a metal's p."}, "notes": ["Our DFT code projects the states on free atoms' orbitals, made orthogonal by Löwdin's method, and our own script averages over energy, so counts and shares are approximate.", "A shell's centre is the mean energy of the middle 80% of its filled states, over all its element's atoms, and its marks are the means around their 10% and 90% points. Its count includes its share of the bonds, so a formally empty shell has one too.", "Energies are from the Fermi level, and states are counted down to −12 eV, or −17 for Zr 4d, Nb 4d, Ge 4s and Ge 4p. A shell may have gaps between its marks, so its centre is a mean and needn't be a level. Weight in a distant band can pull a mark far out, and the centre too.", "Densities of states are of both spins, and are converged to about 5%, except beside narrow peaks and in dips. Those at the Fermi level are averaged over about 0.1 eV, so beside a steep edge they take in its tail.", "The rest of the states lies in shells that aren't named, such as most elements' outer s, or in no orbital, as between the atoms. Most metals' empty p shells aren't projected on, so their neighbours' counts and shares take in part of that weight.", "The remaining notes are on the crystal's structure and ground state.", "r²SCAN can give a metal moments that are too large, or that the real one lacks, and can choose the wrong order."], "caution": "The crystal's structure or ground state is in some doubt; see the notes after the results.", "values": {"filled_shells": {"Zr 4d": {"electrons_per_atom": 3.2, "centre_eV": -2.45, "lower_mark_eV": -7.2, "upper_mark_eV": -0.4}, "Nb 4d": {"electrons_per_atom": 4.4, "centre_eV": -2.59, "lower_mark_eV": -7.0, "upper_mark_eV": -0.5}, "Ni 3d": {"electrons_per_atom": 8.8, "centre_eV": -2.37, "lower_mark_eV": -4.0, "upper_mark_eV": -1.0}, "Ge 4s": {"electrons_per_atom": 1.3, "centre_eV": -9.13, "lower_mark_eV": -11.5, "upper_mark_eV": -4.2}, "Ge 4p": {"electrons_per_atom": 2.9, "centre_eV": -3.61, "lower_mark_eV": -7.6, "upper_mark_eV": -1.2}}, "states_at_the_fermi_level_per_eV_per_atom": 0.34, "mean_states_per_eV_per_atom_in_ranges_from_the_fermi_level": {"−1.5 to 0 eV": 0.66, "−0.3 to 0 eV": 0.4, "0 to 0.3 eV": 0.43, "0 to 1.5 eV": 0.36}, "shares_at_the_fermi_level_percent": {"Ni 3d": 30, "Zr 4d": 24, "Nb 4d": 21, "Ge 4p": 20, "Ge 4s": 1, "the rest": 4}, "states_at_the_fermi_level_per_eV_per_atom_of_its_element": {"Zr 4d": 0.64, "Nb 4d": 0.57, "Ni 3d": 0.41, "Ge 4s": 0.01, "Ge 4p": 0.13}}, "structure": {"cell": {"a": 3.708, "c": 9.011}, "sites": [["Zr", "1a", 0, 0, 0], ["Nb", "1b", 0.5, 0.5, 0.472], ["Ni", "2c", 0.5, 0, 0.7295], ["Ge", "1a", 0, 0, 0.5632], ["Ge", "1b", 0.5, 0.5, 0.8916], ["Ge", "2c", 0.5, 0, 0.2431]], "relaxed_in": "r²SCAN", "starting_structure": "a calculated one from the Open Quantum Materials Database"}, "ground_state": {"method": "r²SCAN", "program": "our DFT code", "energy_above_hull_meV_per_atom": 39, "magnetic_order": "ferromagnetic", "kind_of_order_is_decided_in_this_method": false}, "notes_on_the_results": {"notes": ["Within 1.5 eV of the Fermi level the density of states, per eV and atom and averaged over about 0.1 eV, is highest (1.33) at the lower end of that range. Within 1.5 eV of the Fermi level it is lowest (0.21) at +1.00 eV.", "The remaining notes are on the crystal's structure and ground state.", "The magnetic order is undecided, since the lowest states are too close to rank with confidence."]}, "run_times": {"this_property": ["Our DFT code, r²SCAN single point with density of states (8 atoms, 400 k-points, 2,592-point k-mesh for the density of states, spin-polarised): 80 s on 16 vCPUs (AMD EPYC)."]}}